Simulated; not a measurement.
{"formula": "RaMn3(PO4)3", "space_group": "Imma", "property": "orbital make-up of the electronic states", "method": {"name": "r²SCAN+U (U = 1.7 eV on Mn), with Löwdin's projections of the states", "program": "our DFT code", "known_error": "In our tests on eleven compounds of Cr to Ni, VASP's U, which acts on other orbitals than our DFT code's, gave the d states 1 to 9 points more of the valence edge, in one made the lowest empty state another band's, and moved the d states' centre up by up to 0.4 eV and the anion's p down by up to 0.6 in the five where those were compared, while another choice of orbitals often changes a share by 10 to 60% of itself."}, "notes": ["Our DFT code projects the states on free atoms' orbitals, made orthogonal by Löwdin's method, and our own script averages over energy, so counts and shares are approximate.", "A shell's centre is the mean energy of the middle 80% of its filled states, over all its element's atoms, and its marks are the means around their 10% and 90% points. Its count includes its share of the bonds, so a formally empty shell has one too.", "What a shell has below the lowest energy that is counted, as in the 2s bands of N, O and F, is left out, so its count can be short.", "Energies are from the valence-band top, and states are counted down to −12 eV. A shell may have gaps between its marks, so its centre is a mean and needn't be a level. Weight in a distant band can pull a mark far out, and the centre too.", "The U lowers the filled states of the shell that it acts on and raises the empty ones, so these figures depend on its size.", "The shares of the highest filled and the lowest empty state are means over any states that are degenerate with them. Those within 0.3 eV can differ, since a flatter band nearby can outweigh that state.", "The rest of the states lies in shells that aren't named, such as most elements' outer s, or in no orbital, as between the atoms. Most metals' empty p shells aren't projected on, so their neighbours' counts and shares take in part of that weight.", "The empty d shell of Ra is projected on for the shares, and not for the counts.", "The d shell of Ra is wide enough to take in part of the neighbours' states, so its weight in the filled states can be too high.", "The values leave out spin–orbit coupling.", "The remaining notes are on the crystal's structure and ground state.", "Nearly all the compounds of Ra from which the hull is built are copies of like elements' compounds, so a missing competing phase is likelier than usual.", "In our tests on oxides of divalent Mn or Ni, the gap in r²SCAN with a U was mostly too narrow, by up to 1.8 eV.", "r²SCAN+U can choose the wrong magnetic order, or give one to a crystal that really has none."], "caution": "The crystal's structure or ground state is in some doubt; see the notes after the results.", "values": {"filled_shells": {"Mn 3d": {"electrons_per_atom": 5.1, "centre_eV": -2.91, "lower_mark_eV": -5.9, "upper_mark_eV": -0.6}, "P 3p": {"electrons_per_atom": 1.1, "centre_eV": -6.17, "lower_mark_eV": -7.4, "upper_mark_eV": -3.3}, "O 2p": {"electrons_per_atom": 5.1, "centre_eV": -4.04, "lower_mark_eV": -7.5, "upper_mark_eV": -1.6}}, "shares_within_0.3_eV_of_the_valence_band_top_percent": {"Mn 3d": 51, "O 2p": 44, "the rest": 3}, "shares_within_0.3_eV_of_the_conduction_band_bottom_percent": {"Mn 3d": 53, "O 2p": 39, "P 3p": 2, "the rest": 6}, "shares_of_the_highest_filled_state_percent": {"Mn 3d": 49, "O 2p": 49, "the rest": 2}, "shares_of_the_lowest_empty_state_percent": {"Mn 3d": 55, "O 2p": 36, "P 3p": 2, "the rest": 7}, "other_spins_edge_below_the_valence_band_top_eV": 1.29, "other_spins_edge_above_the_conduction_band_bottom_eV": 3.1, "top_and_bottom_have_opposite_spins": false}, "structure": {"cell": {"a": 10.454, "b": 14.042, "c": 6.791}, "sites": [["Ra", "4e", 0, 0.25, 0.3815], ["Mn", "4a", 0, 0, 0], ["Mn", "8g", 0.25, 0.6321, 0.25], ["P", "4e", 0, 0.25, 0.8935], ["P", "8g", 0.25, 0.0694, 0.25], ["O", "8h", 0, 0.1594, 0.0172], ["O", "8i", 0.1189, 0.25, 0.7555], ["O", "16j", 0.1378, 0.0025, 0.7989], ["O", "16j", 0.2142, 0.1288, 0.4286]], "relaxed_in": "r²SCAN+U (U = 1.7 eV on Mn)", "starting_structure": "a guess, made by putting other elements into another crystal's structure, with its cell estimated from like compounds, by learned potentials and a fit to DFT's volumes"}, "ground_state": {"method": "r²SCAN+U", "program": "our DFT code", "energy_above_hull_meV_per_atom": 0, "magnetic_order": "ferromagnetic", "kind_of_order_is_decided_in_this_method": false}, "notes_on_the_results": {"notes": ["The remaining notes are on the crystal's structure and ground state.", "The magnetic order is undecided, since the lowest states are too close to rank with confidence.", "The gap depends on the order: in r²SCAN+U and on the same k-points, another state, with opposed spins and no net moment, has a gap that is 0.10 eV wider.", "The electrons with a U may settle in several states, and this is the lowest that a search found in this cell.", "The ground state's band edges weren't searched for again with spin–orbit coupling, so its gap with that may be too wide."]}, "run_times": {"this_property": ["Our DFT code, r²SCAN+U single point with density of states, 2 runs (38 atoms, 5×5×5 k-mesh, 10×10×10 k-mesh for the density of states, spin-polarised): 7.4 to 9.7 min each on 16 vCPUs (Intel Xeon).", "Of these, the runs added for the analysis of the shells (methods run: r²SCAN+U) used 2.0 vCPU-hours.", "Of these, the runs added for the analysis of the band edges (methods run: r²SCAN+U) used 2.6 vCPU-hours.", "A calculation may also rest on runs that weren't added for it."]}}